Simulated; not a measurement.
{"formula": "Sb2S3", "space_group": "P-1", "property": "point defect", "of": {"defect": "S vacancy", "site": ["S", "2i", 0.2777, 0.4308, 0.6141]}, "method": {"name": "HSE06 supercell at one k-point, with the atoms held where r²SCAN+rVV10 left them after a search in PBEsol, and corrected for its size", "program": "VASP 6.6.1, with our DFT code for the band gap and the permittivities, and pydefect 0.10.1 for the correction", "known_error": "Seven anion vacancies' levels were 0.5 eV from measured ones on average."}, "notes": ["Only the nearest neighbours are listed, so longer bonds may be left out.", "The remaining notes are on the crystal's structure and ground state.", "The gap in r²SCAN+rVV10 is typically 20 to 30% too narrow, by our tests."], "caution": "Some of these results are doubtful; see the notes after them.", "values": {"host_band_gap_eV": 2.44, "stable_charges": [2, 0, -2], "further_charges_may_be_stable": true, "transition_levels": [{"charges": "+2/0", "above_valence_band_eV": 0.55, "below_conduction_band_eV": 1.89}, {"charges": "0/-2", "above_valence_band_eV": 2.42, "below_conduction_band_eV": 0.02}]}, "structure": {"cell": {"a": 6.211, "b": 8.804, "c": 10.501, "alpha": 100.19, "beta": 97.85, "gamma": 89.09}, "sites": [["Sb", "2i", 0.0624, 0.1378, 0.1507], ["Sb", "2i", 0.1632, 0.8184, 0.3454], ["Sb", "2i", 0.42, 0.6965, 0.6632], ["Sb", "2i", 0.3882, 0.3664, 0.8343], ["S", "2i", 0.0593, 0.0904, 0.3766], ["S", "2i", 0.0383, 0.27, 0.8752], ["S", "2i", 0.2321, 0.394, 0.2366], ["S", "2i", 0.2777, 0.4308, 0.6141], ["S", "2i", 0.3106, 0.7678, 0.8841], ["S", "2i", 0.4879, 0.892, 0.2608]], "relaxed_in": "r²SCAN+rVV10", "starting_structure": "a guess, made by putting other elements into another crystal's structure, and relaxing or resizing it with learned potentials"}, "ground_state": {"method": "r²SCAN+rVV10", "program": "our DFT code", "energy_above_hull_meV_per_atom": 39, "magnetic_order": "none"}, "notes_on_the_results": {"notes": ["From another starting structure this defect rearranged the whole cell, so a lower form exists, its energies are upper limits, and its levels may be wrong.", "Charges from +2 to −2 were calculated, in a supercell of 60 atoms whose images lie 10.9 Å apart. There, at one mean-value k-point, away from Γ, VASP relaxed 15 defect structures with PBEsol, and then, with r²SCAN+rVV10, the best at each charge that the defect held. A relaxation stops, often at its first step in the second functional, once it is predicted to gain under 4 meV more in the first or 8 meV in the second, and that gain is counted. One that runs out of steps may have up to 50 meV left. The size correction (after Kumagai and Oba) uses a static permittivity of 8.0 to 12.2 by axis. Of two sites it is on the one that is lowest at a charge of +2, by 0.46 eV in PBEsol. Its other charges were started only there, and on another site its levels may differ. Of the six sites that S has, only three were calculated.", "VASP then ran HSE06 on five of the defect's structures and on the perfect cell, with the atoms held. Those are the states that were stable in r²SCAN or might become so, and the hybrid hasn't tested any other charge. The valence-band top is the perfect cell's highest level, moved by r²SCAN's step from its k-point to the true top, and the gap of 2.4 eV is HSE06's by our DFT code. These values leave out spin–orbit coupling, which narrows the ground state's gap by 0.03 eV.", "As the Fermi level rises through the gap, the defect's charge goes from +2 to 0, then −2. (+2/0) lies 0.55 eV above the valence-band top and 1.89 eV below the conduction-band bottom. It takes more than one electron at once (negative U), and there the charge +1 lies 0.20 eV higher. (0/−2) lies 2.42 eV above the valence-band top and 0.02 eV below the conduction-band bottom. It takes more than one electron at once, but there the charge −1 lies 0.04 eV higher, so near that a negative U isn't shown.", "Counting from the valence-band top, the study from r²SCAN+rVV10's energies, in the same gap, has (+2/0) at 0.51 eV; (0/−1) at 2.25 eV; (−1/−2) at 2.28 eV.", "At a charge of +2, one Sb atom nearby moves 1.1 Å away from the site, and then has 3 S at 2.43 to 2.66 Å, while one other Sb atom moves 1.0 Å away from the site. At a charge of 0, one Sb atom nearby moves 1.2 Å towards the site, and then has 2 S at 2.45 to 2.50 Å and 1 Sb at 2.93 Å. At a charge of −2, its 2 nearest Sb (at first 2.47 Å away) move about 0.55 Å inwards.", "It didn't settle on every site, so a lower one may have been missed. That near the conduction-band bottom, and at so high a charge, (0/−2) may not lie in the gap at all, given the error of the correction for the cell's size.", "HSE06 often makes so wide a gap too narrow, by a few tenths of an eV or, in the widest, by over 2 eV, so levels may lie further from one edge or both than is given, and one just inside the true gap may be missed.", "The remaining notes are on the crystal's structure and ground state.", "The crystal lies 39 meV per atom above another structure of this formula, one from the Materials Project in space group Pnma, whose strongest bonds, judged by their lengths, form chains."]}, "run_times": {"this_property": ["Our DFT code, r²SCAN single point (20 atoms, 24 k-points): 18 s on 4 vCPUs (AMD EPYC).", "Our DFT code, r²SCAN single point (20 atoms, 72 k-points): 14 s on 16 vCPUs (AMD EPYC).", "Our DFT code, r²SCAN single point with band energies, 3 runs (20 atoms, 24 k-points): from 9 s (bands at 15 k-points) to 14 s (bands at 45 k-points) on 16 vCPUs (AMD EPYC), summing to 36 s.", "Our DFT code, HSE06 single point with band energies (20 atoms, 24 k-points, bands at 4 k-points): 4.2 min on 32 vCPUs (AMD EPYC).", "Our DFT code, r²SCAN single point with band energies (20 atoms, 40 k-points, bands at 4 k-points): 11 s on 16 vCPUs (AMD EPYC).", "Our DFT code, r²SCAN DFPT Γ-point phonons, permittivity and Born charges with their ground state (20 atoms, 36 k-points, further k-points of its own for the field's response): 2.2 min on 16 vCPUs (AMD EPYC).", "pydefect, finite-size charge corrections, 20 runs: 1 to 4 s each on 4 vCPUs (AMD EPYC), summing to 57 s.", "Its runs, timed or not, include those on the perfect crystal, and the semilocal search for the defect's structures."]}}